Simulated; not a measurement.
{"formula": "K2NaYBr6", "space_group": "P2_1/c", "property": "electric field gradients and quadrupole couplings", "method": {"name": "r²SCAN+rVV10", "program": "dft", "known_error": "In our tests on 74 crystals, 83 quadrupole couplings of various elements lay typically 10% from the measured ones, and within 25% four times in five, though small ones can be far off."}, "notes": ["The gradients are for atoms at rest. Vzz is the tensor's principal value of largest size. A coupling is the size of eQVzz/h, for the isotope's tabulated quadrupole moment Q (Stone, IAEA, INDC(NDS)-0833, 2021). A site's number counts its element's sites in the structure's order.", "The remaining notes are on the crystal's structure and ground state.", "The gap of a halide in r²SCAN+rVV10 is typically 25 to 35% too narrow, by our tests."], "caution": "The crystal's structure or ground state is in some doubt; see the notes after the results.", "values": {"sites": {"K": {"Vzz_1e21_V_per_m2": -0.71, "asymmetry": 0.42, "isotope": "39K", "quadrupole_coupling_size_MHz": 1.03, "highest_NQR_line_MHz": 0.532}, "Na": {"Vzz_1e21_V_per_m2": 0.167, "asymmetry": 0.76, "isotope": "23Na", "quadrupole_coupling_size_MHz": 0.42, "highest_NQR_line_MHz": 0.229}, "Y": {"Vzz_1e21_V_per_m2": 0.82, "asymmetry": 0.42}, "Br1": {"Vzz_1e21_V_per_m2": 8.49, "asymmetry": 0.17, "Vzz_axis": "towards a neighbouring Y", "isotope": "79Br", "quadrupole_coupling_size_MHz": 63.4, "highest_NQR_line_MHz": 31.8}, "Br2": {"Vzz_1e21_V_per_m2": 9.65, "asymmetry": 0.29, "Vzz_axis": "towards a neighbouring Y", "isotope": "79Br", "quadrupole_coupling_size_MHz": 72.0, "highest_NQR_line_MHz": 36.5}, "Br3": {"Vzz_1e21_V_per_m2": 8.74, "asymmetry": 0.43, "Vzz_axis": "towards a neighbouring Y", "isotope": "79Br", "quadrupole_coupling_size_MHz": 65.3, "highest_NQR_line_MHz": 33.6}}}, "structure": {"cell": {"a": 7.405, "b": 7.982, "c": 13.003, "beta": 123.81}, "sites": [["K", "4e", 0.2157, 0.0872, 0.7487], ["Na", "2a", 0, 0, 0], ["Y", "2d", 0.5, 0, 0.5], ["Br", "4e", 0.1374, 0.1851, 0.4467], ["Br", "4e", 0.268, 0.7006, 0.4458], ["Br", "4e", 0.3653, 0.0272, 0.2539]], "relaxed_in": "r²SCAN+rVV10", "starting_structure": "a calculated one from the Open Quantum Materials Database"}, "ground_state": {"method": "r²SCAN+rVV10", "program": "dft", "energy_above_hull_meV_per_atom": 7, "magnetic_order": "none"}, "notes_on_the_results": {"notes": ["By Löwdin's projections, Br1's p orbital along the axis of Vzz holds 1.80 electrons, and the two across it 1.90 each on average; Br2's p orbital along the axis of Vzz holds 1.80 electrons, and the two across it 1.90 each on average; Br3's p orbital along the axis of Vzz holds 1.80 electrons, and the two across it 1.90 each on average. These counts move charge from anions to cations, so they compare only between sites with like neighbours, and to about 0.03 electron. In our tests an imbalance of under 0.2 electron followed the gradient poorly.", "The remaining notes are on the crystal's structure and ground state.", "Learned potentials relaxed some other structures of this formula and put them higher, and DFT didn't calculate them, so one may still be lower."]}, "run_times": {"this_property": ["r²SCAN+rVV10 single point with electric field gradients (20 atoms, 72 k-points): 20 s on 16 vCPUs (Intel Xeon).", "r²SCAN+rVV10 single point (20 atoms, 72 k-points): 19 s on 16 vCPUs (AMD EPYC).", "Together these used 10 vCPU-minutes."]}}